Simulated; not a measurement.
{"formula": "CsGdCdSe3", "space_group": "Cmcm", "property": "the band gap in the modified Becke–Johnson potential, a semilocal stand-in for a hybrid", "method": {"name": "the mBJ potential, starting from the crystal as relaxed in r²SCAN+rVV10", "program": "VASP 6.6.1", "run_in": "mBJ", "in_general": "Tran and Blaha's potential (2009) is made for gaps. It is self-consistent on the ground state's structure and magnetic order, without spin–orbit coupling. In our tests against measured gaps, it erred by 0.2 eV without bias for 29 common s–p semiconductors, where r²SCAN was 0.55 too low. mBJ averaged 0.7 too low for wide-gap insulators, 0.4 for empty d shells and 1.3 for copper(I). Open d shells can be far off. VASP gives the potential and its levels, and our own scripts find the band edges.", "caveats": ["In an insulator, potentials of this kind put the f levels of Gd too near the Fermi level. So a real gap that involves them usually comes out too small, and is often missing where the shell holds electrons. With a partly filled shell mBJ's gap can also depend on the program. In our four tests, VASP and an all-electron code differed by 0.2 eV with Gd, and by 0.6 to 1.2 with Eu or Np, in both directions.", "The authors of mBJ fitted its two parameters to the measured band gaps of 23 solids, and this crystal may have been among them."]}, "notes": ["In an insulator, potentials of this kind put the f levels of Gd too near the Fermi level. So a real gap that involves them usually comes out too small, and is often missing where the shell holds electrons. With a partly filled shell mBJ's gap can also depend on the program. In our four tests, VASP and an all-electron code differed by 0.2 eV with Gd, and by 0.6 to 1.2 with Eu or Np, in both directions."], "values": {"band_gap_in_mBJ_in_eV": 1.65, "excess_of_the_least_direct_gap_over_the_band_gap_in_mBJ_in_eV": 0}, "structure": {"cell": {"a": 4.281, "b": 15.797, "c": 11.156}, "sites": [["Cs", "4c", 0, 0.2571, 0.25], ["Gd", "4a", 0, 0, 0], ["Cd", "4c", 0, 0.5423, 0.25], ["Se", "4c", 0, 0.9403, 0.25], ["Se", "8f", 0, 0.3782, 0.5463]], "relaxed_in": "r²SCAN+rVV10", "starting_structure": "a measured one from the Crystallography Open Database"}, "notes_on_the_results": {"notes": ["Band gap in mBJ, by VASP, on the structure and in the magnetic order that r²SCAN+rVV10 gave: 1.65 eV, direct. That is in the zone of the magnetic cell, which is twice as large as the crystal's primitive cell and folds its bands.", "The potential's strength c, which follows from the cell's mean of |∇ρ|/ρ, is 1.27. Becke and Johnson's own potential has c = 1.", "Band gap in r²SCAN+rVV10 itself, by our DFT code in the ground state: 2.55 eV, indirect.", "Moments within atomic spheres in mBJ: Gd 6.83 μB (r²SCAN+rVV10 has 6.99)."]}, "run_times": {"this_calculation": ["VASP, mBJ ground state and band-edge search, including its r²SCAN start (24 atoms, 12 k-points, spin-polarised): 49 min on 16 vCPUs (Intel Xeon)."]}}